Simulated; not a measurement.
{"formula": "Sr3Al3NbSi2O14", "space_group": "P321", "property": "piezoelectric response", "method": {"name": "r²SCAN, from the Berry phases and stresses of strained cells, the Born charges and the vibrations at Γ, at 0 K", "program": "dft", "known_error": "In our tests of r²SCAN on three crystals like wurtzite, d₃₃ was 2 to 20% from the measured one, and a soft crystal's coefficients, or those whose electrons' and atoms' parts largely cancel, can be much further off."}, "notes": ["The coefficients are the independent ones of one domain, in Voigt's notation, with x along a and y in the plane of a and b. e is for a held strain, and d for a free crystal.", "The remaining notes are on the crystal's structure and ground state.", "In a wide-gap oxide of Ti, V, Nb, Ta, Mo or W, the gap in r²SCAN is typically 0 to 15% below the measured edge of absorption, by our tests."], "structure": {"cell": {"a": 8.229, "c": 5.009}, "sites": [["Sr", "3e", 0.426, 0, 0], ["Al", "3f", 0.7421, 0, 0.5], ["Nb", "1a", 0, 0, 0], ["Si", "2d", "1/3", "2/3", 0.4708], ["O", "2d", "1/3", "2/3", 0.7897], ["O", "6g", 0.1026, 0.2231, 0.7632], ["O", "6g", 0.1649, 0.6938, 0.3412]], "relaxed_in": "r²SCAN", "starting_structure": "a calculated one from the Materials Cloud three-dimensional crystals database, as copied in the data set Massive Atomic Diversity"}, "values": {"largest_longitudinal_e_C_per_m2": 0.44, "largest_longitudinal_d_pC_per_N": 4.4, "largest_shear_d_pC_per_N": 8.8, "size_of_hydrostatic_d_pC_per_N": 0.0, "largest_longitudinal_g_mV_m_per_N": 45.6, "largest_thickness_coupling_k2_percent": 1.2, "largest_shear_thickness_coupling_k2_percent": 4.0, "largest_clamped_film_e31f_C_per_m2": 0.61, "largest_harvesting_figure_GPa": 4.0, "e_C_per_m2": {"e11": -0.44, "e14": 0.02}, "d_pC_per_N": {"d11": -4.4, "d14": -0.3}, "elastic_constants_GPa": {"C11": 165, "C12": 65.1, "C13": 75.8, "C33": 207, "C44": 63.7, "C14": -4.7}}, "ground_state": {"method": "r²SCAN", "program": "dft", "energy_above_hull_meV_per_atom": 0, "magnetic_order": "none"}, "notes_on_the_results": {"notes": ["The longitudinal e is largest in size along a, at −0.44 C/m². Of that, +0.08 comes from the electrons with the atoms held, and −0.52 from the atoms' shifts, to which the vibration at 142 cm⁻¹ (44% O, 34% Sr and 14% Al, by kinetic energy) gives −0.50.", "A plate's most nearly longitudinal thickness vibration has a coupling k² of up to 1.2%, with the plate's normal along a. Along it, the static permittivity with the cell held is 10.5, and the stiffness against stretching is 165 GPa. A shear thickness vibration's k² is up to 4.0%, with the normal along (x, y, z) = (0.00, 1.00, 0.02). Its motion is along (x, y, z) = (1.00, 0.00, 0.00), with an e of 0.44 C/m² in size and a stiffness at zero field of 49.6 GPa. The static permittivity along that normal is 10.5.", "In a film that its substrate holds in the plane, the transverse coefficient e₃₁,f, which is the charge on its faces for a stretch in the plane, is up to 0.61 C/m² in size, with the film's normal along a. With that normal, e₃₁,f is +0.61 C/m² for a stretch along (x, y, z) = (0.00, 1.00, 0.02), against +0.20 for one across that. Of the +0.61, −0.12 comes from the electrons with the atoms held, and +0.73 from the atoms' shifts, to which the vibration at 142 cm⁻¹ (44% O, 34% Sr and 14% Al, by kinetic energy) gives +0.69. The harvesting figure e₃₁,f²/ε is up to 4.0 GPa, with the normal along a, where the film's relative permittivity is 10.6.", "In size, the largest longitudinal d is 4.4 pC/N, along a. The largest voltage coefficient g of a plate with electrodes on its faces, which is d over the free crystal's permittivity, both along its normal, is 45.6 mV m/N, along a. The largest shear coefficient of any cut is 8.8 pC/N in size, with the field along (x, y, z) = (0.00, 1.00, 0.02), and the shear in a plane that contains the field. The crystal isn't polar, so an equal pressure on all sides gives no polarisation."]}, "run_times": {"this_property": ["r²SCAN DFPT Γ-point phonons, permittivity and Born charges with their ground state (23 atoms, 36 k-points, 36-point k-mesh for the density and further k-points of its own for the field's response): 47 s on 16 vCPUs (AMD EPYC).", "r²SCAN single point with Berry-phase polarisation, 5 runs (23 atoms, 45 k-points): 44 to 65 s each on 4 vCPUs (AMD EPYC), summing to 4.8 min.", "Together these used 32 vCPU-minutes."]}}